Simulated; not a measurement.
{"formula": "Y4CPS2", "space_group": "P2/m", "property": "plasma frequency and Fermi velocity", "method": {"name": "r²SCAN", "program": "The DFT code and BoltzTraP2 26.3.1", "known_error": "In our tests on 28 metals, its plasma frequencies missed the measured ones by 13% in the median and were mostly too high, most of all in the magnets Fe and FeSn, at 1.7 and 2.6 times the measured."}, "notes": ["BoltzTraP2 interpolated the bands from 882 irreducible k-points. The sums over the Fermi surface are at 300 K, without spin–orbit coupling. The plasma frequency is Drude's, unscreened. All electrons are taken to have one mean free path λ, which isn't calculated. Correlations that make electrons heavier are left out."], "structure": {"cell": {"a": 6.718, "b": 3.841, "c": 6.76, "beta": 109.03}, "sites": [["Y", "2m", 0.2372, 0, 0.7707], ["Y", "2n", 0.224, 0.5, 0.2205], ["C", "1a", 0, 0, 0], ["P", "1e", 0.5, 0.5, 0], ["S", "1f", 0, 0.5, 0.5], ["S", "1g", 0.5, 0, 0.5]], "relaxed_in": "r²SCAN", "starting_structure": "a calculated one from the Alexandria database"}, "values": {"plasma_frequency_eV": 3.94, "rms_fermi_velocity_1e5_m_per_s": 7.84, "resistivity_times_mean_free_path_1e-16_ohm_m2": 25.1, "lowest_plasma_frequency_eV": 3.71, "highest_plasma_frequency_eV": 4.09, "resistivity_times_mean_free_path_along_best_axis_1e-16_ohm_m2": 24.0, "resistivity_times_mean_free_path_along_worst_axis_1e-16_ohm_m2": 27.2}, "ground_state": {"method": "r²SCAN", "program": "dft", "energy_above_hull_meV_per_atom": 29, "magnetic_order": "none"}, "notes_on_the_results": {"notes": ["The plasma frequency is 4.09 eV along b, 4.00 at 14° from [101] and 3.71 at 14° from [10−1], with a root mean square of 3.94. On their own k-mesh, these sums have 0.20 states per eV and atom at the Fermi level.", "The resistivity times λ is 24.0 × 10⁻¹⁶ Ω m² along b, 24.3 at 11° from [101] and 27.2 at 11° from [10−1], with a harmonic mean of 25.1."]}, "run_times": {"this_property": ["r²SCAN single point with band energies, 5 runs (8 atoms, 250 k-points): from 8 s (bands at 320 k-points) to 14 s (bands at 882 k-points) on 16 vCPUs (AMD EPYC), summing to 49 s.", "BoltzTraP2, band interpolation and Boltzmann transport, 3 runs (8 atoms, 2 bands): from 4 s (126 irreducible k-points) to 5 s (882 irreducible k-points) on 4 vCPUs (Intel Xeon), summing to 13 s.", "Together these used 14 vCPU-minutes."]}}